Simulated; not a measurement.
{"series": "A free film of polar orthorhombic (Pca2₁) Hf0.5Zr0.5O2 with (001) faces, 6 layers of cations thick, at its crystal's own lattice, with 3 × (H2O taken up) on each face of the cell", "what_changes": "what cancels the polarisation's bound charge", "about": "These values are gathered from the members' own records, and the series may have further members that aren't given here. A pair of members is compared in the methods that have both. The methods disagree on it if two put it in opposite orders, each by more than any stated margin, and it's otherwise too close to tell if one is within that margin. Signs are counted likewise. A percentage is null where the mean size is within the margin. Agreement between methods doesn't show that they're right.", "quantities": [{"quantity": "the film's energy over the compound's usual crystal, against free H2O at 0 K, in meV per cation", "methods_and_checks": [{"for": ["nothing"], "about": "Single points, in VASP unless another code is named, on r²SCAN+rVV10 structures that the learned potential PET-MAD searched, at 0 K with static nuclei. One-shot HSE06 is HSE06's energy and levels on r²SCAN+rVV10's orbitals, without self-consistency. r²SCAN+rVV10's adsorption energies of water, with no vibrations, against 10 heats measured on oxides' powders: 39% off on average (our mark is 25%), and 10 are too large in size; the changes between them are 59% off (mark 50%), and 26 of 33 go the right way. This missed our marks. r²SCAN+rVV10's adsorption energies of water and ammonia, with no vibrations, against 6 from thermal desorption off single faces of TiO2 and MgO: 24% off on average (our mark is 25%), and 5 are too large in size; the changes between them are 40% off (mark 50%), and 6 of 6 go the right way. This met our marks. r²SCAN+rVV10's surface energies with water, against 7 measured on powders: 62% off on average (our mark is 25%), and 0 are too large in size; the changes between them are 92% off (mark 50%), and 13 of 17 go the right way. This missed our marks. A search with twice the effort, from another seed, found a lower form, by over 0.02 J/m², in 3 of 34 films with an ending or moved ions that keep their phase. The largest gain was 0.09 J/m², or 8% of their mean surface energy. The records give the forms so found, but a film with no such start may have missed as much."}, {"for": ["1 × (H⁺ taken off on the polarisation's positive face and H⁺ added on its negative one)"], "about": "Single points, in VASP unless another code is named, on r²SCAN+rVV10 structures that the learned potential PET-MAD searched, at 0 K with static nuclei. One-shot HSE06 is HSE06's energy and levels on r²SCAN+rVV10's orbitals, without self-consistency. It hasn't been checked against measurements. A search with twice the effort, from another seed, found a lower form, by over 0.02 J/m², in 3 of 34 films with an ending or moved ions that keep their phase. The largest gain was 0.09 J/m², or 8% of their mean surface energy. The records give the forms so found, but a film with no such start may have missed as much."}], "members": [{"member": "nothing", "note": "It has left its phase, as it was cut, and its middle fits the monoclinic (P2₁/c) crystal. Some of its molecules are on no cation, and its levels depend on how those are turned, so they aren't compared.", "r²SCAN+rVV10": -102.9, "r²SCAN": -91.0, "PBEsol": -112.9, "LDA": -265.3, "one-shot HSE06": -48.8, "HSE06": -51.3}, {"member": "1 × (H⁺ taken off on the polarisation's positive face and H⁺ added on its negative one)", "note": "Some of its molecules are on no cation, and its levels depend on how those are turned, so they aren't compared.", "r²SCAN+rVV10": -120.1, "r²SCAN": -99.2, "PBEsol": -124.4, "LDA": -266.5, "one-shot HSE06": -35.9, "HSE06": -37.7}], "agreement": {"margin": 3.0, "all methods": {"on_each_member's_sign": {"agree": 2, "disagree": 0}, "on_each_pair's_order": {"agree": 0, "disagree": 1}}, "r²SCAN against r²SCAN+rVV10": {"on_each_member's_sign": {"agree": 2, "disagree": 0}, "on_each_pair's_order": {"agree": 1, "disagree": 0}, "mean_difference": 16.4, "mean_absolute_difference_as_percent_of_the_mean_size": 14.7, "mean_absolute_difference_in_changes_between_members_as_percent_of_their_mean_size": 52.3}, "PBEsol against r²SCAN+rVV10": {"on_each_member's_sign": {"agree": 2, "disagree": 0}, "on_each_pair's_order": {"agree": 1, "disagree": 0}, "mean_difference": -7.15, "mean_absolute_difference_as_percent_of_the_mean_size": 6.4, "mean_absolute_difference_in_changes_between_members_as_percent_of_their_mean_size": 33.1}, "LDA against r²SCAN+rVV10": {"on_each_member's_sign": {"agree": 2, "disagree": 0}, "on_each_pair's_order": {"agree": 0, "disagree": 0, "too_close_to_tell": 1}, "mean_difference": -154.0, "mean_absolute_difference_as_percent_of_the_mean_size": 138.5, "mean_absolute_difference_in_changes_between_members_as_percent_of_their_mean_size": 93.0}, "one-shot HSE06 against r²SCAN+rVV10": {"on_each_member's_sign": {"agree": 2, "disagree": 0}, "on_each_pair's_order": {"agree": 0, "disagree": 1}, "mean_difference": 69.2, "mean_absolute_difference_as_percent_of_the_mean_size": 62.0, "mean_absolute_difference_in_changes_between_members_as_percent_of_their_mean_size": 175.0}, "HSE06 against r²SCAN+rVV10": {"on_each_member's_sign": {"agree": 2, "disagree": 0}, "on_each_pair's_order": {"agree": 0, "disagree": 1}, "mean_difference": 67.0, "mean_absolute_difference_as_percent_of_the_mean_size": 60.1, "mean_absolute_difference_in_changes_between_members_as_percent_of_their_mean_size": 179.1}}}]}